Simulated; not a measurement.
{"formula": "ScHf4N5", "space_group": "I4/m", "property": "shifts of the vibrations at Γ with pressure", "method": {"name": "harmonic modes at Γ, from force constants by perturbation theory in r²SCAN, in cells with 2% less and more volume, with the shape and atoms relaxed", "program": "The DFT code, with our own scripts for the modes and their slopes", "known_error": "In our only test on a metal, Sb, the slope was nearly twice the measured one, while in 14 insulators without moments, half of 62 measured slopes, all under 10 cm⁻¹ per GPa, were met within 0.4."}, "notes": ["A Grüneisen parameter is −d ln ν/d ln V, and a slope is that times the frequency over the bulk modulus, both at zero pressure and 0 K.", "In our tests, two codes' Grüneisen parameters differed by up to 0.15 for lines above 170 cm⁻¹, and mostly by up to 0.4 for those from 90 to 150, and none under 90 was compared. For a line near 90 cm⁻¹ that pressure softens fast, they were −5.9 and −4.4.", "In our tests on 20 non-magnetic metals in r²SCAN, 1.5 times the k-points along each axis changed the highest line's Grüneisen parameter by 3% or less in 18, and by 10 and 14% in the other two.", "The k-points can move a metal's low modes far: in our tests a denser mesh raised one by half in one metal, and made a large imaginary one real in another.", "The values leave out spin–orbit coupling."], "caution": "Some of these results are doubtful; see the notes after them.", "values": {"highest_mode_slope_cm-1_per_GPa": 3.5, "highest_mode_gruneisen_parameter": 1.79, "least_gruneisen_parameter_of_modes_from_50_cm-1": 1.08, "modes": [{"frequency_cm-1": 128, "symmetry": "Bg", "allowed_in": "Raman", "gruneisen_parameter": 2.4, "slope_cm-1_per_GPa": 1.1, "kinetic_energy_and_motion": "Hf 100%"}, {"frequency_cm-1": 133, "symmetry": "Ag", "allowed_in": "Raman", "gruneisen_parameter": 2.1, "slope_cm-1_per_GPa": 1.1, "kinetic_energy_and_motion": "Hf 100%"}, {"frequency_cm-1": 135, "symmetry": "Eu", "allowed_in": "infrared", "gruneisen_parameter": 2.3, "slope_cm-1_per_GPa": 1.2, "kinetic_energy_and_motion": "Hf 96%"}, {"frequency_cm-1": 157, "symmetry": "Bu", "allowed_in": "neither Raman nor infrared", "gruneisen_parameter": 1.2, "slope_cm-1_per_GPa": 0.7, "kinetic_energy_and_motion": "Hf 99%"}, {"frequency_cm-1": 157, "symmetry": "Eg", "allowed_in": "Raman", "gruneisen_parameter": 1.3, "slope_cm-1_per_GPa": 0.8, "kinetic_energy_and_motion": "Hf 99%"}, {"frequency_cm-1": 164, "symmetry": "Bg", "allowed_in": "Raman", "gruneisen_parameter": 1.7, "slope_cm-1_per_GPa": 1.0, "kinetic_energy_and_motion": "Hf 99%"}, {"frequency_cm-1": 173, "symmetry": "Ag", "allowed_in": "Raman", "gruneisen_parameter": 1.58, "slope_cm-1_per_GPa": 1.0, "kinetic_energy_and_motion": "Hf 99%"}, {"frequency_cm-1": 263, "symmetry": "Eu", "allowed_in": "infrared", "gruneisen_parameter": 1.75, "slope_cm-1_per_GPa": 1.7, "kinetic_energy_and_motion": "Sc 84%"}, {"frequency_cm-1": 267, "symmetry": "Au", "allowed_in": "infrared", "gruneisen_parameter": 1.08, "slope_cm-1_per_GPa": 1.1, "kinetic_energy_and_motion": "Sc 85%"}, {"frequency_cm-1": 485, "symmetry": "Bu", "allowed_in": "neither Raman nor infrared", "gruneisen_parameter": 1.85, "slope_cm-1_per_GPa": 3.3, "kinetic_energy_and_motion": "N 99%; stretches Hf–N"}, {"frequency_cm-1": 486, "symmetry": "Eg", "allowed_in": "Raman", "gruneisen_parameter": 1.9, "slope_cm-1_per_GPa": 3.4, "kinetic_energy_and_motion": "N 99%; stretches Hf–N"}, {"frequency_cm-1": 490, "symmetry": "Bg", "allowed_in": "Raman", "gruneisen_parameter": 1.71, "slope_cm-1_per_GPa": 3.1, "kinetic_energy_and_motion": "N 99%; stretches Hf–N and Sc–N"}, {"frequency_cm-1": 491, "symmetry": "Au", "allowed_in": "infrared", "gruneisen_parameter": 1.69, "slope_cm-1_per_GPa": 3.1, "kinetic_energy_and_motion": "N 96%; stretches Sc–N"}, {"frequency_cm-1": 496, "symmetry": "Eu", "allowed_in": "infrared", "gruneisen_parameter": 1.93, "slope_cm-1_per_GPa": 3.6, "kinetic_energy_and_motion": "N 89%; stretches Hf–N"}, {"frequency_cm-1": 501, "symmetry": "Au", "allowed_in": "infrared", "gruneisen_parameter": 1.82, "slope_cm-1_per_GPa": 3.4, "kinetic_energy_and_motion": "N 88%; stretches Hf–N"}, {"frequency_cm-1": 503, "symmetry": "Ag", "allowed_in": "Raman", "gruneisen_parameter": 1.64, "slope_cm-1_per_GPa": 3.1, "kinetic_energy_and_motion": "N 100%; stretches Hf–N"}, {"frequency_cm-1": 505, "symmetry": "Eu", "allowed_in": "infrared", "gruneisen_parameter": 1.84, "slope_cm-1_per_GPa": 3.5, "kinetic_energy_and_motion": "N 99%; stretches Hf–N"}, {"frequency_cm-1": 526, "symmetry": "Ag", "allowed_in": "Raman", "gruneisen_parameter": 1.75, "slope_cm-1_per_GPa": 3.4, "kinetic_energy_and_motion": "N 100%; stretches Hf–N"}, {"frequency_cm-1": 530, "symmetry": "Bg", "allowed_in": "Raman", "gruneisen_parameter": 1.77, "slope_cm-1_per_GPa": 3.5, "kinetic_energy_and_motion": "N 100%; stretches Hf–N"}, {"frequency_cm-1": 531, "symmetry": "Eu", "allowed_in": "infrared", "gruneisen_parameter": 1.79, "slope_cm-1_per_GPa": 3.5, "kinetic_energy_and_motion": "N 99%; stretches Hf–N"}], "bulk_modulus_GPa": 269, "percent_change_of_axes_for_1_percent_of_volume": {"a": 0.34, "c": 0.33}}, "structure": {"cell": {"a": 7.139, "c": 4.519}, "sites": [["Sc", "2a", 0, 0, 0], ["Hf", "8h", 0.201, 0.3974, 0], ["N", "2b", 0, 0, 0.5], ["N", "8h", 0.0987, 0.6992, 0]], "relaxed_in": "r²SCAN", "starting_structure": "a calculated one from the Alexandria database"}, "ground_state": {"method": "r²SCAN", "program": "dft", "energy_above_hull_meV_per_atom": 10, "magnetic_order": "none"}, "notes_on_the_results": {"notes": ["If it's really a metal, free electrons largely hide the infrared lines.", "A separate calculation of its harmonic spectrum, by frozen waves, found no imaginary mode at its own wavevectors."]}, "run_times": {"this_property": ["r²SCAN relaxation in a fixed cell, 5 runs (10 atoms, 768 k-points): from 7 s (3 steps) to 26 s (2 steps) on 16 vCPUs, summing to 85 s.", "r²SCAN DFPT Γ-point phonons with their ground state, 3 runs (10 atoms, 768 k-points): 11 to 18 min each on 16 vCPUs, summing to 44 min.", "Together these used 12 vCPU-hours."]}}